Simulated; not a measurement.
{"formula": "Na2IrO3", "space_group": "C2/m", "property": "orbital make-up of the electronic states", "method": {"name": "r²SCAN, with Löwdin's projections of the states", "program": "our DFT code", "known_error": "In our tests on 61 crystals, our DFT code and VASP agreed within 0.05 eV on a centre and 1 point on a share nine times in ten, but another choice of orbitals often changes a share by 10 to 60% of itself, and typically moves a centre by 0.1 eV, or by 0.3 for an early metal's d and 0.7 for a metal's p."}, "notes": ["Our DFT code projects the states on free atoms' orbitals, made orthogonal by Löwdin's method, and our own script averages over energy, so counts and shares are approximate.", "A shell's centre is the mean energy of the middle 80% of its filled states, over all its element's atoms, and its marks are the means around their 10% and 90% points. Its count includes its share of the bonds, so a formally empty shell has one too.", "What a shell has below the lowest energy that is counted, as in the 2s bands of N, O and F, is left out, so its count can be short.", "Energies are from the Fermi level, and states are counted down to −12 eV. A shell may have gaps between its marks, so its centre is a mean and needn't be a level. Weight in a distant band can pull a mark far out, and the centre too.", "Densities of states are of both spins, and are converged to about 5%, except beside narrow peaks and in dips. Those at the Fermi level are averaged over about 0.1 eV, so beside a steep edge they take in its tail.", "The rest of the states lies in shells that aren't named, such as most elements' outer s, or in no orbital, as between the atoms. Most metals' empty p shells aren't projected on, so their neighbours' counts and shares take in part of that weight.", "These states are calculated without spin–orbit coupling, which would split Ir 5d.", "The remaining notes are on the crystal's structure and ground state.", "Without a U, r²SCAN can turn an insulating oxide or halide with moments into a metal.", "The magnetic orders were compared without spin–orbit coupling, which is strong on Ir, and can change which is lowest.", "r²SCAN can give a metal moments that are too large, or that the real one lacks, and can choose the wrong order."], "caution": "The crystal's structure or ground state is in some doubt; see the notes after the results.", "values": {"filled_shells": {"Ir 5d": {"electrons_per_atom": 6.8, "centre_eV": -3.45, "lower_mark_eV": -6.9, "upper_mark_eV": -0.5}, "O 2p": {"electrons_per_atom": 5.0, "centre_eV": -4.46, "lower_mark_eV": -6.8, "upper_mark_eV": -1.8}}, "states_at_the_fermi_level_per_eV_per_atom": 0.11, "mean_states_per_eV_per_atom_in_ranges_from_the_fermi_level": {"−1.5 to 0 eV": 0.49, "−0.3 to 0 eV": 0.28, "0 to 0.3 eV": 0.36, "0 to 1.5 eV": 0.11}, "shares_at_the_fermi_level_percent": {"Ir 5d": 62, "O 2p": 36, "the rest": 3}, "states_at_the_fermi_level_per_eV_per_atom_of_its_element": {"Ir 5d": 0.41, "O 2p": 0.079}}, "structure": {"cell": {"a": 5.471, "b": 9.458, "c": 5.545, "beta": 109.6}, "sites": [["Na", "2a", 0, 0, 0], ["Na", "2d", 0, 0.5, 0.5], ["Na", "4g", 0, 0.3404, 0], ["Ir", "4h", 0, 0.167, 0.5], ["O", "4i", 0.2025, 0, 0.707], ["O", "8j", 0.2456, 0.1848, 0.2948]], "relaxed_in": "r²SCAN", "starting_structure": "a calculated one from the Materials Project"}, "ground_state": {"method": "r²SCAN", "program": "our DFT code", "energy_above_hull_meV_per_atom": 8, "magnetic_order": "antiferromagnetic", "kind_of_order_is_decided_in_this_method": false}, "notes_on_the_results": {"notes": ["Within 1.5 eV of the Fermi level the density of states, per eV and atom and averaged over about 0.1 eV, is highest (1.06) at −0.60 eV. It stays above half of that from −0.78 to −0.38 eV. Within 1.5 eV of the Fermi level it is lowest (0.000) at +1.35 eV.", "The remaining notes are on the crystal's structure and ground state.", "The magnetic order is undecided, since the lowest states are too close to rank with confidence.", "Spin–orbit coupling takes the ground state's density of states at the Fermi level from 0.11 to 0.24 per eV per atom."]}, "run_times": {"this_property": ["Our DFT code, r²SCAN single point with density of states (24 atoms, 256 k-points, 1,372-point k-mesh for the density of states, spin-polarised): 87 s on 16 vCPUs (AMD EPYC)."]}}